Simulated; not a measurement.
{"formula": "Ca2ZnSbN", "space_group": "P4/mmm", "property": "surface energy and work function", "of": {"face": "(1 0 0)", "termination": "half a plane of CaSb, with CaZnN at 2.50 Å beneath it as cut"}, "method": {"name": "r²SCAN on a slab", "program": "dft", "known_error": "In our r²SCAN tests, work functions were 0.2 eV too low on average and up to 0.7 (37 faces of 16 crystals), and five elements' mean surface energies within 21% of measurement; compounds' are untested."}, "notes": ["The surface stress is rough: in our test on one face of a metal, it went from 0.8 to 1.9 N/m with the mesh and the thickness.", "The cut leaves half of one plane on each side, and a face that ends in a whole plane can have very different values.", "The cut breaks 19.9 Ca–Sb (3.20 Å), 10.0 Ca–Zn (3.20 Å) and 5.0 Ca–N (2.50 Å) bonds per nm², for the two new faces together.", "The slab is bare and stoichiometric. A learned potential (PET-OMat) chose its cut and starting positions, from which r²SCAN relaxed it. A reconstruction may have been missed, and no other thickness was tried.", "The values leave out spin–orbit coupling."], "caution": "Some of these results are doubtful; see the notes after them.", "structure": {"cell": {"a": 4.991, "c": 4.022}, "sites": [["Ca", "2e", 0, 0.5, 0.5], ["Zn", "1a", 0, 0, 0], ["Sb", "1c", 0.5, 0.5, 0], ["N", "1b", 0, 0, 0.5]], "relaxed_in": "r²SCAN", "starting_structure": "a calculated one from the Alexandria database", "slab": {"atoms": 30, "thickness_A": 15.0, "surface_cell": {"a": 4.99, "b": 8.04, "gamma": 90.0}}}, "values": {"surface_energy_J_per_m2": 0.79, "work_function_eV": 2.99, "tensile_surface_stress_averaged_over_directions_N_per_m": 0.1, "outer_atoms_move_out_from_slab_middle_A": {"Ca": -0.08, "Sb": 0.06}}, "ground_state": {"method": "r²SCAN", "program": "dft", "energy_above_hull_meV_per_atom": 49, "magnetic_order": "none"}, "notes_on_the_results": {"notes": ["Relaxing moves Zn atoms by up to 1.8 Å, so the values are of a face that has rearranged, and may no longer end as it was cut.", "Another cut of this face gives 0.81 J/m², as the mean of its two sides."]}, "run_times": {"this_property": ["The learned potential PET-OMat, first guess at the structure, which DFT may not use (5 atoms): 7 s on 4 vCPUs (AMD EPYC).", "The learned potential PET-OMat, screening and relaxations of candidate slabs, 3 runs (at most 112 atoms): from 39 s (1 face) to 3.6 min (12 faces) on 16 vCPUs (Intel Xeon), summing to 5.5 min.", "r²SCAN relaxation in a fixed cell, 4 runs (cell with vacuum): from 21 s (15 atoms, 72 k-points, 5 steps) to 1.8 min (50 atoms, 24 k-points, 6 steps) on 16 vCPUs (AMD EPYC), summing to 3.5 min.", "r²SCAN single point, 7 runs: from 10 s (10 atoms, 1,122 k-points) to 65 s (40 atoms, 66 k-points, cell with vacuum) on 16 vCPUs (AMD EPYC), summing to 3.9 min.", "r²SCAN single point (5 atoms, 2,002 k-points): 16 s on 4 vCPUs (AMD EPYC).", "r²SCAN single point with band energies, 2 runs (cell with vacuum): 87 s (40 atoms, 66 k-points, bands at 18 k-points) and 95 s (50 atoms, 54 k-points, bands at 14 k-points) on 16 vCPUs (AMD EPYC).", "Together these used 4.3 vCPU-hours.", "These runs were for 4 cuts of its faces together."]}}